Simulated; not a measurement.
{"formula": "Ga2O3", "space_group": "C2/m", "property": "point defect", "of": {"defect": "Mg on Ga's site", "site": ["Ga", "4i", 0.3413, 0, 0.1855]}, "method": {"name": "r²SCAN supercell at one k-point, searched from several starting structures in PBEsol, corrected for its size, and set against HSE06's band edges, with the energies of the states that are stable or nearly so from a larger supercell of 160 atoms", "program": "VASP 6.6.1, with our DFT code for the band edges and the permittivity, and pydefect 0.10.1 for the correction", "known_error": "Twenty-four acceptors' levels were 0.26 eV from measured ones on average, and mostly too deep, and localised holes were up to 0.8 eV too deep; formation energies were 0.5 eV off for Schottky and Frenkel pairs, nearly all in halides, and a like calculation of neutral oxygen vacancies was 0.8 eV off; those tests had no larger supercell, with which 21 acceptors' error fell from 0.22 to 0.16 eV."}, "notes": ["Only the nearest neighbours are listed, so longer bonds may be left out. An element's sites are numbered in the order in which the structure lists them. HSE06 often makes so wide a gap too narrow, by a few tenths of an eV or, in the widest, by over 2 eV, so levels may lie further from one edge or both than is given, and one just inside the true gap may be missed. The edges' error also passes into the formation energies of charged states, and of those with a shallow or localised carrier.", "The remaining notes are on the crystal's structure and ground state.", "The gap in r²SCAN is typically 20 to 30% too narrow, by our tests."], "caution": "Some of these results are doubtful; see the notes after them.", "values": {"host_band_gap_eV": 4.18, "stable_charges": [0, -1], "further_charges_may_be_stable": true, "transition_levels": [{"charges": "0/-1", "above_valence_band_eV": 1.28, "below_conduction_band_eV": 2.9, "kind": "hole localised at the defect"}], "formation_energy_with_fermi_level_at_valence_band_top_eV": {"+1": 2.18, "0": 1.83, "-1": 3.1}, "formation_energy_with_fermi_level_in_mid_gap_eV": 1.02, "growth_for_these_energies": {"favours_the_defect": "most", "chemical_potentials_from_elements_at_0_K_eV": {"Mg": -5.21, "Ga": -3.57}, "in_equilibrium_with": ["O₂ gas at 1000 K and 1 bar", "solid MgGa₂O₄ from OQMD"]}, "unpaired_electrons": {"0": 1, "-1": 0}, "capture_of_a_carrier": {"charge_before": 0, "captures": "electron", "zero_phonon_line_eV": 2.9, "relaxation_energy_eV": 1.11, "mean_phonon_energy_meV": 55, "huang_rhys_factor": 20.3, "classical_barrier_to_nonradiative_capture_eV": 0.72, "emission_peak_if_radiative_eV": 1.79, "emission_width_at_300_K_eV": 0.65}}, "measured": ["Measured on Ga2O3 (β, C2/m): defect level above the valence band 1.05 eV (for Mg, acceptor, peak specific to Mg doping, approximate, PICTS).", "Measured on Ga2O3 (β, C2/m): defect level above the valence band 1.1 eV (single crystal, for Mg, acceptor (0/-), level assumed equal to activation energy, resistivity activation energy)."], "structure": {"cell": {"a": 12.255, "b": 3.039, "c": 5.808, "beta": 103.81}, "sites": [["Ga", "4i", 0.0905, 0, 0.2948], ["Ga", "4i", 0.3413, 0, 0.1855], ["O", "4i", 0.1642, 0, 0.6092], ["O", "4i", 0.1733, 0, 0.0635], ["O", "4i", 0.4963, 0, 0.7562]], "relaxed_in": "r²SCAN", "starting_structure": "a measured one from the Crystallography Open Database"}, "ground_state": {"method": "r²SCAN", "program": "our DFT code", "energy_above_hull_meV_per_atom": 0, "magnetic_order": "none"}, "notes_on_the_results": {"notes": ["Charges from +1 to −1 were calculated, in a supercell of 80 atoms whose images lie 9.5 Å apart. There, at one mean-value k-point, away from Γ, VASP relaxed 34 defect structures with PBEsol, and then, with r²SCAN, the best at each charge that the defect held. A relaxation stops, often at its first step in the second functional, once it is predicted to gain under 4 meV more in the first or 8 meV in the second, and that gain is counted. One that runs out of steps may have up to 50 meV left. The size correction (after Kumagai and Oba) uses a static permittivity of 10.0 to 12.4 by axis. Each of two sites of Ga had its own search through the charges. The numbers here are for the site Ga2, on which the defect costs least in r²SCAN, to within 0.05 eV, at a charge of 0.", "Aligned by the mean electrostatic potential, HSE06's valence-band top lies 0.85 eV below r²SCAN's, and its conduction-band bottom 0.33 eV above r²SCAN's, whose gap is 3.00 eV with the supercell's settings. Unless it is said below, a deep level stays put while those edges move, so its depth changes by that edge's shift.", "With r²SCAN, VASP also relaxed the states that are stable or nearly so in a larger supercell, of 160 atoms whose images lie 12.2 Å apart, and corrected them likewise. That changed their energies by +0.10 eV at +1, +0.02 eV at 0 with the hole trapped, 0.00 eV at 0 with the hole trapped in another way and −0.01 eV at −1. The results include those changes, while the structures, the relaxation that follows a capture and any other state's energy are the first cell's. Counting from the valence-band top, the first cell alone gave (0/−1) at 1.30 eV.", "At the level (0/−1) the hole is localised on a single O (one with 2 Ga and 1 Mg neighbours). Its energy is taken from the orbital that it empties, in the distorted cell with that orbital filled, since r²SCAN would spread it out, and moves with the valence-band top from r²SCAN to HSE06. It isn't known whether the defect can turn positive, since no starting structure put a second hole into the first one's distortion.", "At a charge of −1, it has 6 O at 1.99 to 2.13 Å, where Ga had 6 O at 1.94 to 2.08 Å. At a charge of 0 the defect has the localised hole. 79% of its orbital is on one O. The O's 2 bonds to Ga, of 1.80 to 1.91 Å, lengthen by between 0.10 and 0.14 Å, and its bond to Mg, of 2.02 Å, lengthens by 0.10 Å.", "At a charge of +1 it or the atoms near it can rearrange, but the best such structure that was found misses being stable by 0.35 eV where it comes nearest: it has 6 O at 1.95 to 2.08 Å, where Ga had 6 O at 1.94 to 2.08 Å, and lies 0.3 Å off the site, and 2 O atoms have moved 0.9 Å off their sites.", "At a charge of 0 the defect can capture an electron from the conduction-band bottom, which frees 2.90 eV. The atoms then move, by 2.3 amu^½ Å in mass-weighted distance, and give 1.11 eV to phonons, so the emission peaks at 1.79 eV. Of that relaxation, 0.35 eV is the correction for the cell's size, mostly for the ions' polarisation beyond it. The motion and its forces are only those within the cell. By the forces that set off that motion, the phonons' mean energy is 55 meV, and so the Huang–Rhys factor is 20. That makes the band 0.58 eV wide at half its height in the cold, and 0.65 eV at 300 K. The two states' parabolas cross 0.72 eV up, which is the classical barrier to capture without light. Any error in HSE06's gap passes into these energies. Stiff modes rule the phonons' mean energy, so the Huang–Rhys factor is a lower bound. In our tests in GaN, this method's emission peaks were 0.15 to 0.9 eV too low.", "The levels on the other site are only for information, and are from r²SCAN's energies in the first supercell, counted from HSE06's valence-band top. On Ga1 it costs 0.49 eV more in mid-gap, and has (0/−1) at 1.46 eV.", "By this method a hole also traps itself in the perfect crystal, by 0.67 eV, so no more than the rest of its depth binds it to the defect.", "O₂ is taken as no richer than at 1000 K and 1 bar, and all else is at 0 K. With the Fermi level less than 1.07 eV below the conduction-band bottom its energy is below zero, so it would form until it had pushed the Fermi level back."]}, "run_times": {"this_property": ["Our DFT code, r²SCAN single point (10 atoms, 96 k-points): 14 s on 4 vCPUs (Intel Xeon).", "Our DFT code, HSE06 single point with band energies (10 atoms, 72 k-points, bands at 5 k-points): 32 s on 16 vCPUs (Intel Xeon).", "Our DFT code, r²SCAN single point with band energies (10 atoms, 200 k-points, bands at 4 k-points): 5 s on 4 vCPUs (Intel Xeon).", "Our DFT code, r²SCAN DFPT Γ-point phonons, permittivity and Born charges with their ground state (10 atoms, 96 k-points, further k-points of its own for the field's response): 20 s on 16 vCPUs (Intel Xeon).", "pydefect, finite-size charge corrections, 51 runs: 2 to 5 s each on 4 vCPUs (AMD EPYC), summing to 2.0 min.", "Its runs, timed or not, include those on the perfect crystal, and any on an element, but not those behind its hull of competing phases."]}}